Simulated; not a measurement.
{"formula": "PrCdSbO", "space_group": "P4/nmm", "property": "band gap", "method": {"name": "HSE06, without phonons or spin–orbit coupling, but for the values that name the coupling", "program": "our DFT code", "known_error": "In our tests on six semiconductors with 4f electrons in the core, HSE06's gap was narrower than the measured one, mostly an edge of absorption, by 0.35 eV on average and by up to 0.6."}, "notes": ["Real 4f levels can lie within the gap, and absorb light below it.", "The remaining notes are on the crystal's structure and ground state.", "Pr is calculated as trivalent, with its 4f electrons held in the core, so their moment and levels are left out. Its PAW file is pslibrary's, regenerated with an added f projector that was set by agreement with VASP.", "Pr's filled 4f level can really lie above the anions' bands, and narrow the gap greatly. Pr₂O₃'s measured optical gap is 3.9 eV (quoted by Boust et al., arXiv:2110.00400), while in our test HSE06 gave 5.3 with Pr's 4f shell frozen.", "The ground state's values with spin–orbit coupling are our DFT code's without it, plus the changes that VASP finds in r²SCAN, since our DFT code can't add it with our PAW files that hold 4f electrons in the core."], "caution": "The crystal's structure or ground state is in some doubt; see the notes after the results.", "values": {"band_gap_eV": 1.22, "gap_type": "indirect", "valence_top_at": "Γ", "conduction_bottom_at": "M", "least_direct_gap_eV": 1.69, "least_direct_gap_at": "Γ", "band_gap_with_spin_orbit_eV": 0.97, "least_direct_gap_with_spin_orbit_eV": 1.48}, "structure": {"origin_choice": 2, "cell": {"a": 4.316, "c": 9.813}, "sites": [["Pr", "2c", 0.25, 0.25, 0.3892], ["Cd", "2a", 0.75, 0.25, 0], ["Sb", "2c", 0.25, 0.25, 0.8014], ["O", "2b", 0.75, 0.25, 0.5]], "relaxed_in": "r²SCAN", "starting_structure": "a calculated one from the Alexandria database"}, "ground_state": {"method": "r²SCAN", "program": "our DFT code", "energy_above_hull_meV_per_atom": 0, "band_gap_eV": 0.93, "band_gap_with_spin_orbit_eV": 0.69, "magnetic_order_without_4f_moments": "none"}, "notes_on_the_results": {"notes": ["The gap with spin–orbit coupling is HSE06's, less the 0.25 eV that the coupling takes from the gap in VASP's r²SCAN on this structure. That is only an estimate, and may be too wide, since VASP's band edges weren't searched for. The least direct gap with it is estimated in the same way. The coupling can't be added in our DFT code, since our PAW files with 4f electrons in the core are only scalar-relativistic.", "The remaining notes are on the crystal's structure and ground state.", "The ground state's band edges weren't searched for again with spin–orbit coupling, so its gap with that may be too wide."]}, "run_times": {"this_property": ["Our DFT code, HSE06 single point with band energies, 2 runs (8 atoms, 147 k-points): 1.7 min (bands at 1 k-point) and 4.6 min (bands at 7 k-points) on 16 vCPUs (Intel Xeon)."]}}